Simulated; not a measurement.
{"material": "AlN with Mg on 25% of the cation sites and Ti on 25% of the cation sites, stress-free", "series": ["AlN with n Mg on cation sites and n Ti on cation sites, in a cell of 48 formula units, stress-free: the number n changes", "AlN with 12 X on cation sites and 12 Ti on cation sites, in a cell of 48 formula units, stress-free: the element X changes", "AlN with 12 Mg on cation sites and 12 X on cation sites, in a cell of 48 formula units, stress-free: the element X changes"], "method": "Plane-wave PAW DFT in our DFT code, with static nuclei, in a neutral periodic cell of 48 formula units, Al24Mg12Ti12N48. Structures were searched with the learned potential PET-MAD, which also proposed the steps, and relaxed on r²SCAN+rVV10's forces at the k-point (¼, ¼, ¼). Values in r²SCAN, PBEsol and LDA are each relaxed again in that functional, on its own lattice, and HSE06's are single points on the r²SCAN+rVV10 structures. Energies, gaps and charges are taken on four k-points that include Γ, after a search for lower electronic states, which also tries spin in the main method, and in the others if the gap is narrow. A gap is between the last filled and the first empty level there, a defect's included. The smooth cutoff is centred at 570 eV, or 510 eV in HSE06. The cell's size and c/a are free, and it keeps its hexagonal or cubic shape. The cations are in one fixed quasi-random arrangement. Coordinations are Hoppe's effective ones, with their weighted bond lengths. The layered structure is the wurtzite's own cell, relaxed with each column's mean buckling held at zero, so it needn't be a minimum. Rock salt and zinc blende have a quasi-random arrangement of their own. Two cells' levels are lined up by the mean electrostatic potential at their N atoms. There is no vibrational, surface or interface energy.", "known_errors": ["The checks against measurements give mean differences, for r²SCAN+rVV10 unless another method is named. Our marks were set beforehand. A value's is in brackets, and changes between compositions or stresses have to be within 50% of their size, with 80% going the right way.", "The lattice constant a, against AlScN and GaScN films: 0.8% off on 13 values (mark 1%); the changes are 31% off; 9 of 9 go the right way. This met our marks.", "The ratio c/a, against AlScN, AlBN, GaScN and ZnMgO films: 0.9% off on 20 values (mark 1.5%); the changes are 33% off; 12 of 12 go the right way. This met our marks.", "The HSE06 gap, against AlScN, AlBN, AlYN and ZnMgO films: 12% off on 13 values (mark 10%); the changes are 39% off; 7 of 8 go the right way. This missed our marks.", "The dopant's share past which rock salt is lower than wurtzite, against where it first appears in films: 33% off on 4 values (mark 25%). This missed our marks. It's 49% against 35 to 40% in AlScN, 37% against 58% in ZnMgO, and 19% against 30% in AlCrN.", "Other dopants weren't checked, nor the effects of vacancies or strain.", "VASP's r²SCAN+rVV10 differs by 1% on 7 energies (of 339 meV per formula unit on average).", "In undoped crystals, on 33 energies (of 350 meV per formula unit on average), the differences from the RPA are 3% for r²SCAN+rVV10, 5% for r²SCAN, 9% for PBEsol, 6% for LDA and 4% for HSE06.", "A doped cell's stress-free phases are searched twice, the second time harder. So a lower form may remain.", "Another quasi-random arrangement of the dopants changed 36 energies between phases by 5% on average, and 27 meV per formula unit at most."], "energy_over_the_wurtzite_phase_meV_per_formula_unit": {"layered hexagonal (held flat)": {"r²SCAN+rVV10": 13.0, "r²SCAN": 25.2, "PBEsol": -10.4, "LDA": -27.1, "HSE06": 20.6, "methods_agree_on_the_sign": "no"}, "rock salt": {"r²SCAN+rVV10": 7.0, "r²SCAN": 53.5, "PBEsol": -49.8, "LDA": -83.7, "HSE06": 26.6, "methods_agree_on_the_sign": "no"}, "zinc blende": {"r²SCAN+rVV10": 84.4, "r²SCAN": 84.1, "PBEsol": 79.4, "LDA": 81.4, "HSE06": 88.5, "methods_agree_on_the_sign": "yes"}}, "lowest_of_these": {"r²SCAN+rVV10": "wurtzite", "r²SCAN": "wurtzite", "PBEsol": "rock salt", "LDA": "rock salt", "HSE06": "wurtzite"}, "changes": {"from": "AlN, stress-free", "the layered hexagonal (held flat) phase's energy over the wurtzite phase's, in meV per formula unit": {"r²SCAN+rVV10": -204.4, "r²SCAN": -202.2, "PBEsol": -195.1, "LDA": -208.3, "HSE06": -195.3, "methods_agree_on_the_sign": "yes"}, "the rock salt phase's energy over the wurtzite phase's, in meV per formula unit": {"r²SCAN+rVV10": -293.9, "r²SCAN": -288.7, "PBEsol": -258.5, "LDA": -277.7, "HSE06": -263.8, "methods_agree_on_the_sign": "yes"}, "the zinc blende phase's energy over the wurtzite phase's, in meV per formula unit": {"r²SCAN+rVV10": 36.5, "r²SCAN": 35.8, "PBEsol": 34.9, "LDA": 36.3, "HSE06": 36.2, "methods_agree_on_the_sign": "yes"}, "the wurtzite phase's gap, in eV": {"r²SCAN+rVV10": -3.24, "r²SCAN": -3.24, "PBEsol": -2.68, "LDA": -3.01, "HSE06": -3.13, "methods_agree_on_the_sign": "yes"}, "the wurtzite phase's last filled and first empty levels, in eV": {"HSE06": [1.12, -2.01]}}, "phases": {"wurtzite": {"search": "PET-MAD relaxed 51 starts, of which 51 kept this phase, and r²SCAN+rVV10 refined 2.", "r²SCAN+rVV10": {"a_A": 3.23, "c_A": 5.011, "c_over_a": 1.551, "mean_u": 0.39, "least_and_most_buckling_of_a_column_A": [0.39, 0.65], "volume_per_cation_site_A3": 22.64, "by_element": {"Al": {"coordination": 3.9, "bond_A": 1.897, "bader_charge_e": 2.5}, "Mg": {"coordination": 3.9, "bond_A": 2.062, "bader_charge_e": 1.7}, "Ti": {"coordination": 3.8, "bond_A": 1.915, "bader_charge_e": 2.02}, "N": {"coordination": 3.8, "bond_A": 1.929, "bader_charge_e": -2.18}}}, "r²SCAN": {"a_A": 3.233, "c_A": 5.026}, "PBEsol": {"a_A": 3.237, "c_A": 5.004}, "LDA": {"a_A": 3.213, "c_A": 4.95}, "gap_eV": {"r²SCAN+rVV10": 1.65, "r²SCAN": 1.66, "PBEsol": 1.43, "LDA": 1.41, "HSE06": 2.5}}, "layered hexagonal (held flat)": {"r²SCAN+rVV10": {"a_A": 3.406, "c_A": 4.206, "c_over_a": 1.235, "mean_u": 0.5, "least_and_most_buckling_of_a_column_A": [0.0, 0.0], "volume_per_cation_site_A3": 21.13, "by_element": {"Al": {"coordination": 4.6, "bond_A": 1.962, "bader_charge_e": 2.52}, "Mg": {"coordination": 4.9, "bond_A": 2.096, "bader_charge_e": 1.71}, "Ti": {"coordination": 4.6, "bond_A": 1.978, "bader_charge_e": 2.05}, "N": {"coordination": 4.6, "bond_A": 1.993, "bader_charge_e": -2.2}}}, "r²SCAN": {"a_A": 3.411, "c_A": 4.212}, "PBEsol": {"a_A": 3.413, "c_A": 4.201}, "LDA": {"a_A": 3.386, "c_A": 4.159}, "gap_eV": {"r²SCAN+rVV10": 0.95, "r²SCAN": 0.97, "PBEsol": 0.69, "LDA": 0.65, "HSE06": 1.76}, "last_filled_and_first_empty_levels'_shifts_from_the_wurtzite_phase_eV": {"HSE06": [0.31, -0.43]}}, "rock salt": {"search": "PET-MAD relaxed 51 starts, of which 51 kept this phase, and r²SCAN+rVV10 refined 2.", "r²SCAN+rVV10": {"a_A": 4.158, "volume_per_cation_site_A3": 17.97, "by_element": {"Al": {"coordination": 5.9, "bond_A": 2.048, "bader_charge_e": 2.53}, "Ti": {"coordination": 5.8, "bond_A": 2.055, "bader_charge_e": 2.09}, "Mg": {"coordination": 5.9, "bond_A": 2.14, "bader_charge_e": 1.71}, "N": {"coordination": 5.8, "bond_A": 2.07, "bader_charge_e": -2.22}}}, "r²SCAN": {"a_A": 4.164}, "PBEsol": {"a_A": 4.16}, "LDA": {"a_A": 4.123}, "gap_eV": {"r²SCAN+rVV10": 1.08, "r²SCAN": 1.1, "PBEsol": 0.76, "LDA": 0.71, "HSE06": 1.82}, "last_filled_and_first_empty_levels'_shifts_from_the_wurtzite_phase_eV": {"HSE06": [0.13, -0.55]}}, "zinc blende": {"search": "PET-MAD relaxed 51 starts, of which 51 kept this phase, and r²SCAN+rVV10 refined 2.", "r²SCAN+rVV10": {"a_A": 4.5, "volume_per_cation_site_A3": 22.79, "by_element": {"Al": {"coordination": 3.9, "bond_A": 1.9, "bader_charge_e": 2.48}, "Ti": {"coordination": 3.9, "bond_A": 1.92, "bader_charge_e": 2.02}, "Mg": {"coordination": 3.9, "bond_A": 2.057, "bader_charge_e": 1.69}, "N": {"coordination": 3.8, "bond_A": 1.932, "bader_charge_e": -2.17}}}, "r²SCAN": {"a_A": 4.507}, "PBEsol": {"a_A": 4.505}, "LDA": {"a_A": 4.467}, "gap_eV": {"r²SCAN+rVV10": 1.43, "r²SCAN": 1.45, "PBEsol": 1.17, "LDA": 1.14, "HSE06": 2.17}, "last_filled_and_first_empty_levels'_shifts_from_the_wurtzite_phase_eV": {"HSE06": [-0.03, -0.36]}}}, "r²SCAN+rVV10_structure_of_the_wurtzite_phase": {"cell_A": [[9.69, 0.0, 0.0], [0.0, 11.189, 0.0], [0.0, 0.0, 10.022]], "fractional_positions": {"Al": "0.9953 0.0029 0.0047; 0.1669 0.2460 0.0027; 0.9957 0.0058 0.5031; 0.1624 0.2487 0.5057; 0.9990 0.1718 0.7515; 0.1596 0.4110 0.7461; 0.9932 0.6645 0.2551; 0.9967 0.4976 0.5079; 0.9964 0.6609 0.7455; 0.3300 0.1673 0.2549; 0.5023 0.4142 0.2551; 0.4994 0.2488 0.5060; 0.5022 0.9254 0.2560; 0.5027 0.9204 0.7484; 0.8354 0.2480 0.9934; 0.6719 0.0014 0.5038; 0.8380 0.2464 0.5070; 0.6672 0.1703 0.7496; 0.8304 0.4151 0.7481; 0.6655 0.4964 0.9963; 0.8346 0.9190 0.2590; 0.6700 0.4956 0.5068; 0.8353 0.7516 0.5030; 0.6741 0.6627 0.7505", "Mg": "0.0054 0.1631 0.2486; 0.1672 0.4107 0.2492; 0.1633 0.9229 0.2443; 0.1660 0.9198 0.7483; 0.3364 0.0025 0.9988; 0.3318 0.0045 0.4992; 0.3358 0.1650 0.7423; 0.5032 0.4142 0.7468; 0.3307 0.4962 0.9999; 0.3321 0.6692 0.7449; 0.6723 0.0012 0.9975; 0.8340 0.7544 0.9954", "Ti": "0.9976 0.4970 0.9921; 0.1618 0.7524 0.9999; 0.1574 0.7530 0.5008; 0.5002 0.2524 0.9958; 0.5039 0.7512 0.9952; 0.3334 0.6662 0.2451; 0.3286 0.4930 0.4997; 0.5070 0.7536 0.5021; 0.6674 0.1640 0.2495; 0.8327 0.4148 0.2495; 0.6707 0.6672 0.2488; 0.8370 0.9200 0.7458", "N": "0.9811 0.9941 0.1879; 0.1775 0.2443 0.1857; 0.9976 0.1680 0.4532; 0.1580 0.4186 0.4546; 0.9890 0.0120 0.6912; 0.1533 0.2542 0.6922; 0.9992 0.1677 0.9441; 0.1530 0.4103 0.9398; 0.9875 0.5054 0.1880; 0.1590 0.7337 0.1972; 0.9898 0.6599 0.4438; 0.1472 0.9111 0.4539; 0.9941 0.4973 0.6969; 0.1493 0.7426 0.6848; 0.0046 0.6594 0.9354; 0.1534 0.9116 0.9606; 0.3479 0.0056 0.2104; 0.5030 0.2522 0.1993; 0.3320 0.1855 0.4437; 0.5093 0.4159 0.4452; 0.3451 0.9895 0.6998; 0.5155 0.2456 0.6864; 0.3358 0.1813 0.9489; 0.5084 0.4156 0.9542; 0.3474 0.5062 0.2122; 0.5058 0.7561 0.1982; 0.3354 0.6692 0.4445; 0.5193 0.9108 0.4441; 0.3199 0.4935 0.6837; 0.5199 0.7525 0.6881; 0.3322 0.6771 0.9556; 0.5089 0.9037 0.9367; 0.6692 0.9984 0.2069; 0.8245 0.2568 0.1861; 0.6713 0.1662 0.4423; 0.8338 0.4137 0.4435; 0.6683 0.0046 0.6933; 0.8323 0.2529 0.6959; 0.6710 0.1755 0.9410; 0.8290 0.4144 0.9423; 0.6661 0.4993 0.1935; 0.8317 0.7502 0.2071; 0.6732 0.6620 0.4422; 0.8329 0.9153 0.4514; 0.6801 0.5060 0.6901; 0.8350 0.7448 0.6926; 0.6624 0.6567 0.9416; 0.8447 0.9229 0.9282"}}, "run_times": ["one phase's search with PET-MAD, and its r²SCAN+rVV10 relaxations in our DFT code, 6 runs (96 atoms): 91 to 213 s each on 8 vCPUs (AMD EPYC).", "one route's r²SCAN+rVV10 relaxations and elastic bands in our DFT code, with starts and steps from PET-MAD (96 atoms): 816 s on 8 vCPUs (AMD EPYC).", "r²SCAN+rVV10 single points in our DFT code, with a search for lower electronic states and Bader charges (96 atoms): 460 s on 16 vCPUs (AMD EPYC).", "the phases, bands and saddle relaxed again in r²SCAN, in our DFT code, with steps from PET-MAD (96 atoms): 799 s on 8 vCPUs (AMD EPYC).", "r²SCAN single points in our DFT code, with a search for lower electronic states (96 atoms): 242 s on 16 vCPUs (AMD EPYC).", "the phases, bands and saddle relaxed again in PBEsol, in our DFT code, with steps from PET-MAD (96 atoms): 595 s on 8 vCPUs (AMD EPYC).", "PBEsol single points in our DFT code, with a search for lower electronic states (96 atoms): 129 s on 16 vCPUs (AMD EPYC).", "the phases, bands and saddle relaxed again in LDA, in our DFT code, with steps from PET-MAD (96 atoms): 552 s on 8 vCPUs (AMD EPYC).", "LDA single points in our DFT code, with a search for lower electronic states (96 atoms): 107 s on 16 vCPUs (AMD EPYC).", "HSE06 single points in our DFT code, with a search for lower electronic states (96 atoms): 163 s on one H200."]}